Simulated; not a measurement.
{"series": "A free film of polar orthorhombic (Pca2₁) ZrO2 with (001) faces, 4 layers of cations thick, bare", "what_changes": "the strain", "about": "These values are gathered from the members' own records, and the series may have further members that aren't given here. A pair of members is compared in the methods that have both. The methods disagree on it if two put it in opposite orders, each by more than any stated margin, and it's otherwise too close to tell if one is within that margin. Signs are counted likewise. A percentage is null where the mean size is within the margin. Agreement between methods doesn't show that they're right.", "quantities": [{"quantity": "the film's energy over the compound's usual crystal, in meV per cation", "methods_and_checks": ["Single points, in VASP unless another code is named, on r²SCAN+rVV10 structures that the learned potential PET-MAD searched, at 0 K with static nuclei. One-shot HSE06 is HSE06's energy and levels on r²SCAN+rVV10's orbitals, without self-consistency. r²SCAN+rVV10's bare surface energies, as means over Wulff shapes, against 17 measured on oxides, nearly all by calorimetry on powders: 28% off on average (our mark is 25%), and 7 are too large in size; the changes between them are 79% off (mark 50%), and 37 of 49 go the right way. This missed our marks. The measurements disagree too: monoclinic ZrO2 has 3.45 J/m² by its heat of solution (Radha et al., 2009), and 1.93 by that of adsorbing water (Drazin and Castro, 2015). r²SCAN+rVV10's shifts of the outer atoms, against 18 from diffraction on TiO2, Al2O3, MgO and ZnO: 64% off on average (our mark is 40%), and 12 are too large in size; 16 of 18 have the right sign. This missed our marks. A search with twice the effort, from another seed, found a lower form, by over 0.02 J/m², in 0 of 40 bare films that keep their phase. The largest gain was 0.00 J/m², or 0% of their mean surface energy. The records give the forms so found, but a film with no such start may have missed as much."], "members": [{"member": "at its crystal's own lattice", "note": "It has left its phase, as it was cut.", "r²SCAN+rVV10": 752.6, "r²SCAN": 653.7, "PBEsol": 637.6, "LDA": 756.0, "one-shot HSE06": 609.6, "HSE06": 609.9}, {"member": "with its lattice free", "note": "It has left its phase, as it was cut. DFT relaxed no start in that phase.", "r²SCAN+rVV10": 515.2, "r²SCAN": 423.7, "PBEsol": 397.6, "LDA": 497.2, "one-shot HSE06": 366.7, "HSE06": 367.5}], "agreement": {"margin": 4.0, "all methods": {"on_each_member's_sign": {"agree": 2, "disagree": 0}, "on_each_pair's_order": {"agree": 1, "disagree": 0}}, "r²SCAN against r²SCAN+rVV10": {"on_each_member's_sign": {"agree": 2, "disagree": 0}, "on_each_pair's_order": {"agree": 1, "disagree": 0}, "mean_difference": -95.2, "mean_absolute_difference_as_percent_of_the_mean_size": 15.0, "mean_absolute_difference_in_changes_between_members_as_percent_of_their_mean_size": 3.1}, "PBEsol against r²SCAN+rVV10": {"on_each_member's_sign": {"agree": 2, "disagree": 0}, "on_each_pair's_order": {"agree": 1, "disagree": 0}, "mean_difference": -116.0, "mean_absolute_difference_as_percent_of_the_mean_size": 18.3, "mean_absolute_difference_in_changes_between_members_as_percent_of_their_mean_size": 1.1}, "LDA against r²SCAN+rVV10": {"on_each_member's_sign": {"agree": 2, "disagree": 0}, "on_each_pair's_order": {"agree": 1, "disagree": 0}, "mean_difference": -7.3, "mean_absolute_difference_as_percent_of_the_mean_size": 1.7, "mean_absolute_difference_in_changes_between_members_as_percent_of_their_mean_size": 9.0}, "one-shot HSE06 against r²SCAN+rVV10": {"on_each_member's_sign": {"agree": 2, "disagree": 0}, "on_each_pair's_order": {"agree": 1, "disagree": 0}, "mean_difference": -146.0, "mean_absolute_difference_as_percent_of_the_mean_size": 23.0, "mean_absolute_difference_in_changes_between_members_as_percent_of_their_mean_size": 2.3}, "HSE06 against r²SCAN+rVV10": {"on_each_member's_sign": {"agree": 2, "disagree": 0}, "on_each_pair's_order": {"agree": 1, "disagree": 0}, "mean_difference": -145.0, "mean_absolute_difference_as_percent_of_the_mean_size": 22.9, "mean_absolute_difference_in_changes_between_members_as_percent_of_their_mean_size": 2.1}}}, {"quantity": "the film's gap, in eV", "methods_and_checks": ["Single points, in VASP unless another code is named, on r²SCAN+rVV10 structures that the learned potential PET-MAD searched, at 0 K with static nuclei. One-shot HSE06 is HSE06's energy and levels on r²SCAN+rVV10's orbitals, without self-consistency. The crystals' ionisation energies in HSE06, one-shot or self-consistent, against 9 from photoemission on oxides and GaN: 7% off on average (our mark is 10%), and 3 are too large in size; the changes between them are 71% off (mark 50%), and 24 of 27 go the right way. This missed our marks. A search with twice the effort, from another seed, found a lower form, by over 0.02 J/m², in 0 of 40 bare films that keep their phase. The largest gain was 0.00 J/m², or 0% of their mean surface energy. The records give the forms so found, but a film with no such start may have missed as much. One-shot gaps are wider than self-consistent ones by 10% in TiO2, 32% in CeO2, and within 5% of them in our other compounds that had both."], "members": [{"member": "at its crystal's own lattice", "note": "It has left its phase, as it was cut.", "r²SCAN+rVV10": 3.99, "one-shot HSE06": 5.19, "HSE06": 5.06}, {"member": "with its lattice free", "note": "It has left its phase, as it was cut. DFT relaxed no start in that phase.", "r²SCAN+rVV10": 4.71, "one-shot HSE06": 5.97, "HSE06": 5.85}], "agreement": {"margin": 0.05, "all methods": {"on_each_member's_sign": {"agree": 2, "disagree": 0}, "on_each_pair's_order": {"agree": 1, "disagree": 0}}, "one-shot HSE06 against r²SCAN+rVV10": {"on_each_member's_sign": {"agree": 2, "disagree": 0}, "on_each_pair's_order": {"agree": 1, "disagree": 0}, "mean_difference": 1.23, "mean_absolute_difference_as_percent_of_the_mean_size": 28.3, "mean_absolute_difference_in_changes_between_members_as_percent_of_their_mean_size": 8.3}, "HSE06 against r²SCAN+rVV10": {"on_each_member's_sign": {"agree": 2, "disagree": 0}, "on_each_pair's_order": {"agree": 1, "disagree": 0}, "mean_difference": 1.1, "mean_absolute_difference_as_percent_of_the_mean_size": 25.4, "mean_absolute_difference_in_changes_between_members_as_percent_of_their_mean_size": 9.7}}}, {"quantity": "the vacuum's level beside the polarisation's negative face, over that beside its positive one, in eV", "methods_and_checks": ["Single points, in VASP unless another code is named, on r²SCAN+rVV10 structures that the learned potential PET-MAD searched, at 0 K with static nuclei. One-shot HSE06 is HSE06's energy and levels on r²SCAN+rVV10's orbitals, without self-consistency. It hasn't been checked against measurements. A search with twice the effort, from another seed, found a lower form, by over 0.02 J/m², in 0 of 40 bare films that keep their phase. The largest gain was 0.00 J/m², or 0% of their mean surface energy. The records give the forms so found, but a film with no such start may have missed as much."], "members": [{"member": "at its crystal's own lattice", "note": "It has left its phase, as it was cut.", "r²SCAN+rVV10": 0.0, "r²SCAN": 0.0, "PBEsol": 0.0, "LDA": 0.0}, {"member": "with its lattice free", "note": "It has left its phase, as it was cut. DFT relaxed no start in that phase.", "r²SCAN+rVV10": 0.0, "r²SCAN": 0.0, "PBEsol": 0.0, "LDA": 0.0}], "agreement": {"margin": 0.05, "all methods": {"on_each_member's_sign": {"agree": 0, "disagree": 0, "too_close_to_tell": 2}, "on_each_pair's_order": {"agree": 0, "disagree": 0, "too_close_to_tell": 1}}, "r²SCAN against r²SCAN+rVV10": {"on_each_member's_sign": {"agree": 0, "disagree": 0, "too_close_to_tell": 2}, "on_each_pair's_order": {"agree": 0, "disagree": 0, "too_close_to_tell": 1}, "mean_difference": 0.0, "mean_absolute_difference_as_percent_of_the_mean_size": null, "mean_absolute_difference_in_changes_between_members_as_percent_of_their_mean_size": null}, "PBEsol against r²SCAN+rVV10": {"on_each_member's_sign": {"agree": 0, "disagree": 0, "too_close_to_tell": 2}, "on_each_pair's_order": {"agree": 0, "disagree": 0, "too_close_to_tell": 1}, "mean_difference": 0.0, "mean_absolute_difference_as_percent_of_the_mean_size": null, "mean_absolute_difference_in_changes_between_members_as_percent_of_their_mean_size": null}, "LDA against r²SCAN+rVV10": {"on_each_member's_sign": {"agree": 0, "disagree": 0, "too_close_to_tell": 2}, "on_each_pair's_order": {"agree": 0, "disagree": 0, "too_close_to_tell": 1}, "mean_difference": 0.0, "mean_absolute_difference_as_percent_of_the_mean_size": null, "mean_absolute_difference_in_changes_between_members_as_percent_of_their_mean_size": null}}}]}